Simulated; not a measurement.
{"formula": "Ni2In", "space_group": "P6_3/mmc", "property": "surface energy and work function", "of": {"face": "(0 0 0 1)", "termination": "half a plane of Ni, with NiIn at 1.30 Å beneath it as cut"}, "method": {"name": "r²SCAN on a slab", "program": "dft"}, "notes": ["The cut leaves half of one plane on each side, and a face that ends in a whole plane can have very different values.", "The cut breaks 31.8 Ni–In (2.59 to 2.78 Å) and 25.4 Ni–Ni (2.59 to 2.78 Å) bonds per nm², for the two new faces together.", "The slab is bare and stoichiometric. A learned potential (PET-OMat) chose its cut and starting positions, from which r²SCAN relaxed it, with its middle held.", "The remaining notes are on the crystal's structure and ground state.", "A real form can lie above another if it is made at high pressure or temperature. DFT can also misrank two forms, as r²SCAN puts rutile above anatase, and hcp Co above bcc."], "caution": "Some of these results are doubtful; see the notes after them.", "structure": {"cell": {"a": 4.263, "c": 5.187}, "sites": [["Ni", "2a", 0, 0, 0], ["Ni", "2c", "1/3", "2/3", 0.25], ["In", "2d", "1/3", "2/3", 0.75]], "relaxed_in": "r²SCAN", "starting_structure": "a measured one from the Crystallography Open Database", "slab": {"atoms": 36, "thickness_A": 15.6, "surface_cell": {"a": 4.26, "b": 7.38, "gamma": 90.0}}}, "values": {"surface_energy_J_per_m2": null, "work_function_eV": null}, "ground_state": {"method": "r²SCAN", "program": "dft", "energy_above_hull_meV_per_atom": 138, "magnetic_order": "none"}, "notes_on_the_results": {"notes": ["More than 3.5 Å below the face, neighbouring atoms move 1.2 Å against each other as the slab relaxes, so it may no longer be a piece of this crystal. So its figures are unreliable, and none is given as a value.", "The remaining notes are on the crystal's structure and ground state.", "Another structure of this formula, one from OQMD in space group Cm, lies 65 meV per atom below the crystal."], "on_the_method": {"known_error": "None applies, since it gives no value."}}, "run_times": {"this_property": ["The learned potential PET-OMat, screening and relaxations of candidate slabs, 3 runs (at most 112 atoms): from 83 s (1 face) to 5.1 min (13 faces) on 16 vCPUs, summing to 8.0 min.", "r²SCAN relaxation in a fixed cell, 3 runs (cell with vacuum): from 2.1 min (30 atoms, 35 k-points, 5 steps) to 9.8 min (48 atoms, 35 k-points, 4 steps) on 16 vCPUs (AMD EPYC), summing to 16 min.", "r²SCAN single point, 5 runs: from 29 s (12 atoms, 1,386 k-points) to 5.2 min (48 atoms, 77 k-points, cell with vacuum) on 16 vCPUs (AMD EPYC), summing to 8.7 min.", "r²SCAN single point (6 atoms, 2,728 k-points): 75 s on 4 vCPUs (AMD EPYC).", "Together these used 8.7 vCPU-hours.", "These runs were for 3 cuts of its faces together."]}}